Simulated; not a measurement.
{"defect": "a vacancy of O", "passivant": "2 N in place of 2 O beside it", "place": "0.8 Å into the amorphous Al₂O₃ from interface 1, the Ga face, (0001), of Al₀.₂₅Ga₀.₇₅N under Al₂O₃", "stack": "Al₂O₃ on Al₀.₂₅Ga₀.₇₅N(0001)", "series": ["the passivants of one O vacancy (at O161, a vacancy of O) in a stack of Al₂O₃ on Al₀.₂₅Ga₀.₇₅N(0001), by the passivant"], "model": "The clean cell has 285 atoms and is 11.5 × 11.5 Å in the plane. It repeats 13 Å of Al₀.₂₅Ga₀.₇₅N and 11 Å of amorphous Al₂O₃, with no vacuum. The cell is a periodic stack of 13 Å of Al₀.₂₅Ga₀.₇₅N(0001), at GaN's r²SCAN lattice in the plane, and 11 Å of amorphous Al₂O₃, of about 3.2 g/cm³. The alloy's Al atoms lie at random, while its band edges are those of an ordered crystal. The channel's two faces have 12 N–Al, 10 Ga–O, 4 Al–O, 3 N–H and 1 Ga–H bonds. The film has just enough oxygen to close every shell. The learned potentials NEP89 and PET-MAD melted the film and cooled it over about 110 ps, with restraints that kept the faces' chosen bonds, the layers and a small dipole, and hindered its crystallising. It was chosen from several such quenches for a clean gap and a weak field in the channel, in r²SCAN, as Al₂O₃ on GaN(0001), whose elements were then changed. r²SCAN made and undid 24 defects in it, to let it settle, and relaxed its atoms and its period. A real interface has many local structures, and this is only one model. The disorder of so small a cell leaves a built-in field of about 0.6 V/nm in the film, in HSE06, which shifts its levels with depth. The Al₂O₃ has partly ordered, following the crystal, with its O in five planes, so it is no true glass, though its band edges are taken as the glass's.", "method": "Plane-wave PAW DFT in our DFT code, with waves that fade out about a cutoff of 510 eV and end at 561, the one k-point (¼, ¼, ¼) and 0.01 eV of Gaussian smearing. The meta-GGA r²SCAN and the screened hybrid HSE06 each relaxed all the atoms, at a fixed lattice. The learned potential PET-MAD, which knows no charge, relaxed 50 starts of the bare defect and 68 with the passivant, and proposed their forms. Rough neutral single points, and then the relaxed states' orbitals, suggested which charges could be stable with the Fermi level between about -0.3 and 5.1 eV on HSE06's scale below. No charge past ±4 was tried, nor past ±2 in a cell that differs from the clean one only by an O atom or an added H. r²SCAN relaxed the likeliest forms, and any that were built by rule, with the charge +2, +1 or 0 when bare and +4, +3, +2, +1, 0, −1 or −2 with the passivant. In each charge that the bare defect or the passivated one held, it also relaxed any new form among the lowest two that another learned potential found from those forms and 32 or more distortions. For the bare and the passivated defect that search had two rounds, whose starts and forms are counted together, repeats included. The second had more and other distortions, and handed up to twice as many forms to r²SCAN. HSE06 relaxed the lowest of them, and further starts. Each charge's lowest state was then solved again with a free spin and a search for lower electronic states. A charge counts only if it stays at the defect, and its periodic images are removed by this study's own solution of Komsa and Pasquarello's model for layered dielectrics. The single points are only of the charges that HSE06 holds. So small a cell can't show a shallow level. A layer's band edges are calculated apart, in the same functional on a k-mesh, and lined up by the potential at its inner atoms. They are the bulk material's, and lack a thin layer's confinement, though a monolayer's are those of the lone sheet. A crystal's have r²SCAN's shift from spin–orbit coupling, which nothing else has, and a glass's lie in the tails of its bands. No energy has vibrations or temperature.", "known_errors": "Against 10 measured activation energies of H₂'s reaction with dangling bonds and of the H's loss, with zero-point terms, HSE06 was 0.35 eV off on average (16% of their size). That missed our marks, but beat predicting no change between like cases. The others' mean misses were: HISS 0.36 eV (17%), r²SCAN 0.39 eV (18%). At the Si and Ge of a channel, its barriers counted from H₂ in the gas were on average 0.33 eV too low (21%), and its energies to free an H atom 0.48 eV too high (18%). Some of the measured barriers count from H₂ dissolved in the oxide, which could move that first error by 0.1 eV (6%) either way. Those are all in Si, SiGe, SiC or SiO₂, and no other material's, passivant's or step's energy was checked. r²SCAN's anharmonic X–H stretches were on average 2.6% from 12 measured ones, some of them on free surfaces. That failed our check, as it did no better between like cases than predicting no change. Against 10 measured levels of dangling bonds at Si and SiC under SiO₂, HSE06 was 0.58 eV off on average (28% of the gap). That failed our check, as it did no better between like cases than predicting no change. On Si its +1/0 levels were on average 0.31 eV too low (28%), and its 0/−1 levels 0.13 eV too high (12%). On SiC those of a C adatom over a second-layer C, which may not be the measured centre, were 2.01 eV too high (62%). On the hollow site, which was tried afterwards, its +1/0 level was 0.43 eV too low (13%), and its 0/−1 level 0.92 eV too high (28%). Against 46 measured levels of main-group defects in bulk crystals, placed in the middle of such stacks' channels, HSE06 gave a value for 43, and was 0.13 eV off on average (7% of the gap). That missed our marks, but beat predicting no change between like cases. Against 24 measured levels of transition metals placed likewise, HSE06 was 0.18 eV off on average (13% of the gap). That passed our check. Against 9 measured levels in insulators, which are less surely assigned, HSE06 gave a value for 7, and was 0.54 eV off on average (8% of the insulator's calculated gap), mostly too low. That missed our marks, but beat predicting no change between like cases. Against 36 measured valence offsets at insulators, HSE06 was 0.73 eV off on average (36% of their size), mostly too low. That missed our marks, but beat predicting no change between like cases. HSE06's isotropic hyperfine couplings were a median of 22% from 9 measured ones. That missed our marks, but beat predicting no change between like cases. This stack's HSE06 barrier for holes from Al₀.₂₅Ga₀.₇₅N into amorphous Al₂O₃, at its (0001) face, is 0.77 eV (77%) under the median of 2 laboratories' measurements. This stack's HSE06 barrier for electrons from Al₀.₂₅Ga₀.₇₅N into amorphous Al₂O₃, at its (0001) face, is 0.64 eV (30%) under one laboratory's measurement. A 4×4 k-mesh moved r²SCAN's formation energies of seven defects by up to 0.03 eV (about 1%) in a stack on Si that is 12 Å wide, and a Si vacancy's by 0.18 eV (about 5%) in one of 11 Å. The search for forms had one round unless the method says two, and it can miss a lower one, above all in a glass. After one round, a harder search put some charge over 0.1 eV lower in r²SCAN in 18 of 70 random defects, by 0.55 eV on average (19% of those formation energies) and up to 1.3. After two, a third round did so in 8 of 50 others, by 0.47 eV on average (23% of those formation energies) and up to 1.0. A state with fewer than two unpaired electrons had our DFT code's light search for lower electronic states, and its standard one lowered none of 180 such states. In 139 defects, VASP's r²SCAN levels on the same structures differed by 0.02 eV on average (0.8% of the first layer's HSE06 gap). In 73 cases drawn at random, a wider search from another seed found a passivated form over 0.1 eV lower in r²SCAN for 21, by up to 3.44 eV (74% of its binding energy). In 69 cases, VASP's r²SCAN binding energy on the same structures differed by 0.03 eV on average (0.5%).", "notes": ["Bare: In r²SCAN charge +2 lies 0.18 eV lower, by its relaxation alone, once the defect has moved to a site nearby, which isn't counted here.", "Bare: No vacancy was annealed. An ionic glass can close up around an ionised one, so charge +2 may reach lower forms, which would raise its levels. In two bulk cells of amorphous IGZO, anneals gained 0.5 to 0.9 eV, though much of that may have been the glass's own ageing.", "Bare: The defect may have further levels in its own layer's wider gap, since a charge whose orbital lies in the bands of Al₀.₂₅Ga₀.₇₅N can't be kept on it here.", "With the passivant: The defect may have further levels in its own layer's wider gap, since a charge whose orbital lies in the bands of Al₀.₂₅Ga₀.₇₅N can't be kept on it here.", "With the passivant: A level within about 1 eV of an edge of amorphous Al₂O₃ may be that of a carrier which the glass traps by itself, beside the defect."], "conventions": "Edges, levels and orbitals count from each functional's own valence edge of Al₀.₂₅Ga₀.₇₅N, where that layer comes nearest to the bare defect. A built-in field makes that edge vary with depth, which moves any energy that changes the charge. A binding energy is what it takes to remove the passivant, and a reaction energy is negative where passivation gives energy off. An energy at an edge or at mid-gap has the Fermi level there in Al₀.₂₅Ga₀.₇₅N, and each defect in its lowest held charge. Atoms keep their numbers in the clean stack, added ones follow those, and z runs across the layers. Each near atom is at its periodic image nearest the defect, so a bond may cross the cell's edge. An IAO charge is an atom's charge in our DFT code's intrinsic atomic orbitals.", "band_edges_eV": {"HSE06": {"Al₀.₂₅Ga₀.₇₅N": {"valence": 0.0, "conduction": 3.71}, "amorphous Al₂O₃": {"valence": -0.29, "conduction": 5.15}}, "HISS": {"Al₀.₂₅Ga₀.₇₅N": {"valence": 0.0, "conduction": 4.6}, "amorphous Al₂O₃": {"valence": -0.5, "conduction": 6.0}}, "TASK": {"Al₀.₂₅Ga₀.₇₅N": {"valence": 0.0, "conduction": 3.67}, "amorphous Al₂O₃": {"valence": -0.14, "conduction": 5.98}}, "r²SCAN": {"Al₀.₂₅Ga₀.₇₅N": {"valence": 0.0, "conduction": 2.89}, "amorphous Al₂O₃": {"valence": -0.03, "conduction": 4.34}}, "G₀W₀ from HSE06, in the bulk crystal, on HSE06's scale, with no like correction to the defect's levels": {"known_error": "G₀W₀'s edges aren't shown to be better than the hybrids'. It has no vertex terms or vibrations, its gap of Si is 1.41 eV, or 26% over the 1.12 measured at room temperature, and a start from r²SCAN made seven crystals' gaps 6 to 15% narrower.", "Al₀.₂₅Ga₀.₇₅N": {"valence": -0.83, "conduction": 3.65}}}, "reaction_energy_at_mid-gap_eV": {"exchanging atoms with N₂ molecules and O₂ molecules": {"HSE06": 7.39, "HISS": 7.87, "r²SCAN": 7.0}}, "effect on the gap of Al₀.₂₅Ga₀.₇₅N": {"bare, it has a deep level in the gap; with the passivant, it has a deep level in the gap": ["HSE06", "HISS", "TASK", "r²SCAN"]}, "lowest_held_charges_as_the_Fermi_level_rises_through_that_gap": {"bare": {"HSE06": ["+2", "0"], "HISS": ["+2", "0"], "TASK": ["+2", "0"], "r²SCAN": ["+2", "0"]}, "passivated": {"HSE06": ["+4", "+3", "+1", "0", "−2"], "HISS": ["+4", "+3", "+1", "0", "−1", "−2"], "TASK": ["+1", "0", "−2"], "r²SCAN": ["+1", "0"]}}, "charge_transition_levels_eV": {"bare": {"+2/+1, which are never the lowest together in HSE06": {"HSE06": 2.42, "HISS": 2.91, "TASK": 1.93, "r²SCAN": 1.76}, "+2/0": {"HSE06": 2.37, "HISS": 2.88, "TASK": 1.86, "r²SCAN": 1.75}, "+1/0, which are never the lowest together in HSE06": {"HSE06": 2.32, "HISS": 2.85, "TASK": 1.8, "r²SCAN": 1.74}}, "passivated": {"+4/+3": {"HSE06": 0.01, "HISS": 0.35, "TASK": -0.61, "r²SCAN": -0.57}, "+3/+2, which are never the lowest together in HSE06": {"HSE06": 0.84, "HISS": 1.33, "TASK": 0.07, "r²SCAN": 0.24}, "+3/+1": {"HSE06": 0.53, "HISS": 0.89, "TASK": -0.24, "r²SCAN": -0.12}, "+2/+1, which are never the lowest together in HSE06": {"HSE06": 0.22, "HISS": 0.46, "TASK": -0.55, "r²SCAN": -0.48}, "+1/0": {"HSE06": 1.43, "HISS": 2.04, "TASK": 0.75, "r²SCAN": 0.87}, "0/−1, which are never the lowest together in HSE06": {"HSE06": 3.57, "HISS": 3.94, "TASK": 3.21, "r²SCAN": 2.93}, "0/−2": {"HSE06": 3.53, "HISS": 3.98, "TASK": 3.13, "r²SCAN": 2.92}, "−1/−2, which are never the lowest together in HSE06": {"HSE06": 3.49, "HISS": 4.02, "TASK": 3.05, "r²SCAN": 2.91}}}, "agreement_of_the_functionals": {"all_give_the_reaction_with_the_elements_one_sign": true}, "bare_at_mid-gap_in_HSE06": [{"charge": "+2", "net_spin_moment_mu_B": 0, "atoms": [{"atom": "Al211", "bonds_angstrom": {"O165": 1.707, "O164": 1.753, "O267": 1.778, "O232": 1.833}, "bond_angles_degrees": [94.3, 101.4, 103.7, 105.8, 113.2, 132.5], "iao_charge": 1.31, "iao_charge_in_the_clean_stack": 1.29}, {"atom": "Ga146", "bonds_angstrom": {"N128": 1.87, "N131": 1.874, "N132": 1.898}, "bond_angles_degrees": [116.3, 119.2, 120.3], "iao_charge": 0.93, "iao_charge_in_the_clean_stack": 0.94}, {"atom": "Al200", "bonds_angstrom": {"O278": 1.769, "O157": 1.824, "O162": 1.827, "O177": 1.872, "O232": 1.991}, "iao_charge": 1.33, "iao_charge_in_the_clean_stack": 1.29}], "distances_across_the_defect_angstrom": {"Al211–Al200": 3.42, "Al211–Ga146": 3.78, "Ga146–Al200": 3.86}, "largest_move_of_a_host_atom_angstrom": {"within 5 Å": 0.38, "beyond": 0.27}, "localised_orbitals": [{"eV": 3.51, "spin": "both", "filling": 0.0, "share_on_the_near_atoms": 0.59, "largest_shares": {"Ga146": 0.19, "N132": 0.08, "Al211": 0.05, "O164": 0.04}}], "included_correction_for_periodic_images_eV": 0.42}], "passivated_in_HSE06": [{"charge": "+4", "net_spin_moment_mu_B": 0, "atoms": [{"atom": "N286", "bonds_angstrom": {"Al200": 1.794, "Al211": 1.809, "Al204": 1.913, "Al255": 1.949}, "bond_angles_degrees": [91.8, 95.6, 106.7, 107.7, 122.6, 127.4], "iao_charge": -1.13}, {"atom": "N287", "bonds_angstrom": {"N131": 1.242, "Ga149": 1.996, "Al211": 2.074}, "bond_angles_degrees": [103.4, 118.3, 130.2], "iao_charge": -0.25}, {"atom": "Al211", "bonds_angstrom": {"O165": 1.72, "O267": 1.747, "N286": 1.809, "N287": 2.074}, "bond_angles_degrees": [96.6, 100.9, 104.4, 109.0, 112.5, 129.6], "iao_charge": 1.21, "iao_charge_in_the_clean_stack": 1.29}, {"atom": "Ga146", "bonds_angstrom": {"N128": 1.873, "O157": 1.901, "N132": 1.915, "N131": 1.985}, "bond_angles_degrees": [93.2, 107.5, 109.0, 111.3, 114.7, 120.8], "iao_charge": 0.93, "iao_charge_in_the_clean_stack": 0.94}, {"atom": "Al200", "bonds_angstrom": {"O278": 1.747, "O162": 1.764, "O157": 1.793, "N286": 1.794}, "bond_angles_degrees": [91.9, 103.7, 105.9, 113.8, 118.1, 123.6], "iao_charge": 1.3, "iao_charge_in_the_clean_stack": 1.29}, {"atom": "Ga116", "bonds_angstrom": {"N104": 1.872, "N100": 1.874, "N101": 1.88}, "bond_angles_degrees": [118.2, 119.6, 121.6], "iao_charge": 0.89, "iao_charge_in_the_clean_stack": 0.85}, {"atom": "N131", "bonds_angstrom": {"N287": 1.242, "Ga146": 1.985, "Ga145": 2.323}, "bond_angles_degrees": [113.3, 121.8, 124.0], "iao_charge": -0.22, "iao_charge_in_the_clean_stack": -0.86}, {"atom": "Ga149", "bonds_angstrom": {"N133": 1.847, "N134": 1.863, "N287": 1.996}, "bond_angles_degrees": [99.8, 123.2, 132.7], "iao_charge": 0.96, "iao_charge_in_the_clean_stack": 0.94}], "distances_across_the_defect_angstrom": {"Al211–Al200": 3.16, "Ga146–Al200": 3.21, "Al211–Ga146": 3.46}, "new_bonds_angstrom": {"N131–N287": 1.24, "Ga146–O157": 1.9, "Ga149–N287": 2.0, "Al174–O177": 2.11, "Al200–N286": 1.79, "Al204–N286": 1.91, "Al211–N286": 1.81, "Al211–N287": 2.07, "O212–Al228": 1.95, "O217–Al276": 1.89, "Al255–N286": 1.95}, "broken_bonds_angstrom": {"Ga116–N131": 3.67, "N131–Ga149": 2.58, "Ga142–O157": 2.63, "O177–Al200": 2.98, "O267–Al275": 2.45}, "largest_move_of_a_host_atom_angstrom": {"within 5 Å": 1.23, "beyond": 1.06}, "localised_orbitals": [{"eV": 0.81, "spin": "both", "filling": 0.0, "share_on_the_near_atoms": 0.89, "largest_shares": {"N131": 0.39, "N287": 0.37}}], "included_correction_for_periodic_images_eV": 1.41}, {"charge": "+3", "net_spin_moment_mu_B": 1, "atoms": [{"atom": "N286", "bonds_angstrom": {"Al200": 1.794, "Al211": 1.834, "Al204": 1.908, "Al255": 1.943}, "bond_angles_degrees": [91.7, 97.1, 106.8, 107.6, 122.3, 126.4], "iao_charge": -1.13}, {"atom": "N287", "bonds_angstrom": {"N131": 1.366, "Ga149": 1.914, "Al211": 1.968}, "bond_angles_degrees": [93.9, 118.0, 130.6], "iao_charge": -0.46}, {"atom": "Al211", "bonds_angstrom": {"O165": 1.736, "O267": 1.772, "N286": 1.834, "N287": 1.968}, "bond_angles_degrees": [99.6, 102.5, 105.2, 105.6, 108.7, 131.1], "iao_charge": 1.2, "iao_charge_in_the_clean_stack": 1.29}, {"atom": "Ga146", "bonds_angstrom": {"N128": 1.89, "N131": 1.922, "N132": 1.93, "O157": 1.971}, "bond_angles_degrees": [88.3, 104.7, 112.4, 112.6, 117.5, 119.2], "iao_charge": 0.93, "iao_charge_in_the_clean_stack": 0.94}, {"atom": "Al200", "bonds_angstrom": {"O278": 1.755, "O162": 1.764, "N286": 1.794, "O157": 1.799}, "bond_angles_degrees": [91.2, 103.9, 106.4, 113.6, 118.1, 123.7], "iao_charge": 1.29, "iao_charge_in_the_clean_stack": 1.29}, {"atom": "N131", "bonds_angstrom": {"N287": 1.366, "Ga146": 1.922, "Ga145": 2.073}, "bond_angles_degrees": [111.6, 121.5, 123.9], "iao_charge": -0.41, "iao_charge_in_the_clean_stack": -0.86}, {"atom": "Ga116", "bonds_angstrom": {"N104": 1.872, "N100": 1.875, "N101": 1.879}, "bond_angles_degrees": [117.9, 119.3, 120.9], "iao_charge": 0.89, "iao_charge_in_the_clean_stack": 0.85}, {"atom": "Ga149", "bonds_angstrom": {"N133": 1.879, "N134": 1.88, "N287": 1.914}, "bond_angles_degrees": [108.0, 118.5, 132.5], "iao_charge": 0.95, "iao_charge_in_the_clean_stack": 0.94}], "distances_across_the_defect_angstrom": {"Al211–Al200": 3.18, "Ga146–Al200": 3.26, "Al211–Ga146": 3.39}, "new_bonds_angstrom": {"N131–N287": 1.37, "Ga146–O157": 1.97, "Ga149–N287": 1.91, "Al174–O177": 2.11, "Al200–N286": 1.79, "Al204–N286": 1.91, "Al211–N286": 1.83, "Al211–N287": 1.97, "O212–Al228": 1.96, "O217–Al276": 1.9, "Al255–N286": 1.94}, "broken_bonds_angstrom": {"Ga116–N131": 3.52, "N131–Ga149": 2.43, "Ga142–O157": 2.5, "O177–Al200": 2.97, "O267–Al275": 2.46}, "largest_move_of_a_host_atom_angstrom": {"within 5 Å": 1.13, "beyond": 1.06}, "hirshfeld_spins": {"N287": 0.4, "N131": 0.39}, "hyperfine_couplings_MHz": [{"atom": "Ga149", "isotope": "Ga-69", "isotropic": 67.0, "principal_values": [51.4, 57.7, 91.9]}, {"atom": "N287", "isotope": "N-14", "isotropic": 21.2, "principal_values": [-2.5, -1.3, 67.3]}, {"atom": "N131", "isotope": "N-14", "isotropic": 20.4, "principal_values": [-3.0, -1.4, 65.6]}, {"atom": "Ga145", "isotope": "Ga-69", "isotropic": 44.8, "principal_values": [35.9, 37.5, 61.0]}], "localised_orbitals": [{"eV": 1.83, "spin": "down", "filling": 0.0, "share_on_the_near_atoms": 0.87, "largest_shares": {"N287": 0.35, "N131": 0.32}}], "included_correction_for_periodic_images_eV": 0.74}, {"charge": "+2", "net_spin_moment_mu_B": 0, "atoms": [{"atom": "N286", "bonds_angstrom": {"Al200": 1.792, "Al211": 1.85, "Al204": 1.902, "Al255": 1.94}, "bond_angles_degrees": [91.7, 97.2, 106.4, 107.9, 121.8, 127.0], "iao_charge": -1.13}, {"atom": "N287", "bonds_angstrom": {"N131": 1.577, "Al211": 1.887, "Ga149": 1.9}, "bond_angles_degrees": [72.2, 116.3, 125.2], "iao_charge": -0.67}, {"atom": "Al211", "bonds_angstrom": {"O165": 1.743, "O267": 1.789, "N286": 1.85, "N287": 1.887}, "bond_angles_degrees": [98.8, 98.9, 104.1, 107.3, 110.9, 131.2], "iao_charge": 1.18, "iao_charge_in_the_clean_stack": 1.29}, {"atom": "Ga146", "bonds_angstrom": {"N128": 1.911, "N131": 1.916, "N132": 1.942, "O157": 2.061}, "bond_angles_degrees": [83.6, 100.6, 114.6, 115.4, 116.3, 122.3], "iao_charge": 0.93, "iao_charge_in_the_clean_stack": 0.94}, {"atom": "Al200", "bonds_angstrom": {"O278": 1.76, "O162": 1.764, "N286": 1.792, "O157": 1.805}, "bond_angles_degrees": [90.7, 104.0, 107.3, 113.4, 118.2, 123.0], "iao_charge": 1.29, "iao_charge_in_the_clean_stack": 1.29}, {"atom": "Ga116", "bonds_angstrom": {"N104": 1.87, "N100": 1.877, "N101": 1.88}, "bond_angles_degrees": [117.8, 118.8, 120.1], "iao_charge": 0.9, "iao_charge_in_the_clean_stack": 0.85}, {"atom": "N131", "bonds_angstrom": {"N287": 1.577, "Ga146": 1.916, "Ga145": 1.985, "Ga149": 2.065}, "bond_angles_degrees": [61.2, 109.9, 110.3, 117.3, 120.1, 124.0], "iao_charge": -0.57, "iao_charge_in_the_clean_stack": -0.86}, {"atom": "Ga142", "bonds_angstrom": {"N129": 1.899, "N128": 1.906, "N124": 1.907}, "bond_angles_degrees": [110.4, 115.3, 120.6], "iao_charge": 0.95, "iao_charge_in_the_clean_stack": 0.93}], "distances_across_the_defect_angstrom": {"Al211–Al200": 3.18, "Ga146–Al200": 3.33, "Al211–Ga146": 3.34}, "new_bonds_angstrom": {"N131–N287": 1.58, "Ga146–O157": 2.06, "Ga149–N287": 1.9, "Al174–O177": 2.13, "Al200–N286": 1.79, "Al204–N286": 1.9, "Al211–N286": 1.85, "Al211–N287": 1.89, "O212–Al228": 1.98, "O217–Al276": 1.9, "Al255–N286": 1.94}, "broken_bonds_angstrom": {"Ga116–N131": 3.37, "Ga142–O157": 2.38, "O177–Al200": 2.96}, "largest_move_of_a_host_atom_angstrom": {"within 5 Å": 1.12, "beyond": 1.06}, "localised_orbitals": [{"eV": -0.24, "spin": "both", "filling": 1.0, "share_on_the_near_atoms": 0.86, "largest_shares": {"N287": 0.41, "N131": 0.26}}], "included_correction_for_periodic_images_eV": 0.26}, {"charge": "+1", "net_spin_moment_mu_B": 1, "atoms": [{"atom": "N286", "bonds_angstrom": {"Al200": 1.813, "Al211": 1.83, "Al204": 1.927, "Al255": 1.934}, "bond_angles_degrees": [91.6, 93.6, 105.2, 106.7, 124.6, 129.3], "iao_charge": -1.12}, {"atom": "N287", "bonds_angstrom": {"Al211": 1.869, "Ga149": 1.962, "Al189": 2.024}, "bond_angles_degrees": [84.7, 120.8, 141.2], "iao_charge": -0.66}, {"atom": "Al211", "bonds_angstrom": {"O165": 1.728, "O267": 1.812, "N286": 1.83, "N287": 1.869}, "bond_angles_degrees": [89.2, 97.8, 107.9, 108.6, 110.5, 134.2], "iao_charge": 1.18, "iao_charge_in_the_clean_stack": 1.29}, {"atom": "Ga146", "bonds_angstrom": {"N128": 1.881, "N131": 1.888, "N132": 1.906}, "bond_angles_degrees": [113.4, 118.9, 119.7], "iao_charge": 0.94, "iao_charge_in_the_clean_stack": 0.94}, {"atom": "Al200", "bonds_angstrom": {"O278": 1.763, "O162": 1.77, "O157": 1.79, "N286": 1.813}, "bond_angles_degrees": [91.0, 102.8, 111.2, 113.4, 117.5, 117.9], "iao_charge": 1.28, "iao_charge_in_the_clean_stack": 1.29}, {"atom": "O177", "bonds_angstrom": {"Al214": 1.74, "Al255": 1.862, "Al174": 2.267}, "bond_angles_degrees": [87.4, 132.1, 135.0], "iao_charge": -0.9, "iao_charge_in_the_clean_stack": -0.92}], "distances_across_the_defect_angstrom": {"Al211–Al200": 3.23, "Al211–Ga146": 3.69, "Ga146–Al200": 3.78}, "new_bonds_angstrom": {"Ga149–N287": 1.96, "Al174–O177": 2.27, "Al189–N287": 2.02, "Al200–N286": 1.81, "Al204–N286": 1.93, "Al211–N286": 1.83, "Al211–N287": 1.87, "O212–Al228": 1.99, "O217–Al276": 1.98, "Al255–N286": 1.93}, "broken_bonds_angstrom": {"O177–Al200": 2.87}, "largest_move_of_a_host_atom_angstrom": {"within 5 Å": 0.94, "beyond": 0.18}, "hirshfeld_spins": {"N287": 0.78}, "hyperfine_couplings_MHz": [{"atom": "N287", "isotope": "N-14", "isotropic": 32.9, "principal_values": [-7.1, -6.7, 112.6]}, {"atom": "Ga149", "isotope": "Ga-69", "isotropic": -103.1, "principal_values": [-106.9, -103.0, -99.4]}, {"atom": "Al211", "isotope": "Al-27", "isotropic": -29.1, "principal_values": [-32.7, -31.2, -23.4]}, {"atom": "O267", "isotope": "O-17", "isotropic": -13.1, "principal_values": [-27.0, -6.2, -6.1]}], "localised_orbitals": [{"eV": 2.35, "spin": "down", "filling": 0.0, "share_on_the_near_atoms": 0.91, "largest_shares": {"N287": 0.68}}, {"eV": 3.92, "spin": "up", "filling": 0.0, "share_on_the_near_atoms": 0.39, "largest_shares": {"Ga146": 0.15, "N132": 0.05, "N131": 0.04, "O157": 0.04}}], "included_correction_for_periodic_images_eV": 0.08}, {"charge": "0", "net_spin_moment_mu_B": 0, "atoms": [{"atom": "N286", "bonds_angstrom": {"Al200": 1.808, "Al211": 1.842, "Al204": 1.899, "Al255": 1.931}, "bond_angles_degrees": [92.1, 95.5, 103.6, 107.8, 121.0, 132.1], "iao_charge": -1.13}, {"atom": "N287", "bonds_angstrom": {"Al211": 1.817, "Al189": 1.955, "Ga149": 1.959}, "bond_angles_degrees": [83.4, 119.2, 120.8], "iao_charge": -0.98}, {"atom": "Al211", "bonds_angstrom": {"O165": 1.728, "N287": 1.817, "O267": 1.837, "N286": 1.842}, "bond_angles_degrees": [96.6, 97.9, 105.0, 112.7, 113.7, 124.7], "iao_charge": 1.17, "iao_charge_in_the_clean_stack": 1.29}, {"atom": "Ga146", "bonds_angstrom": {"N131": 1.906, "N132": 1.978, "N128": 1.982}, "bond_angles_degrees": [105.1, 106.1, 117.6], "iao_charge": 0.9, "iao_charge_in_the_clean_stack": 0.94}, {"atom": "Al200", "bonds_angstrom": {"O278": 1.763, "O162": 1.773, "O157": 1.783, "N286": 1.808}, "bond_angles_degrees": [91.2, 102.8, 111.6, 112.7, 115.3, 119.5], "iao_charge": 1.28, "iao_charge_in_the_clean_stack": 1.29}, {"atom": "O177", "bonds_angstrom": {"Al214": 1.725, "Al255": 1.835}, "bond_angles_degrees": [137.8], "iao_charge": -0.92, "iao_charge_in_the_clean_stack": -0.92}, {"atom": "Al189", "bonds_angstrom": {"O261": 1.791, "O234": 1.818, "O246": 1.91, "N287": 1.955, "O267": 2.012}, "iao_charge": 1.23, "iao_charge_in_the_clean_stack": 1.25}, {"atom": "O233", "bonds_angstrom": {"Al262": 1.761, "Al209": 1.848, "Al203": 1.888}, "bond_angles_degrees": [105.0, 125.7, 125.7], "iao_charge": -0.88, "iao_charge_in_the_clean_stack": -0.87}], "distances_across_the_defect_angstrom": {"Al211–Al200": 3.18, "Al211–Ga146": 3.29, "Ga146–Al200": 3.68}, "new_bonds_angstrom": {"Ga149–N287": 1.96, "Al189–N287": 1.95, "Al200–N286": 1.81, "Al204–N286": 1.9, "Al211–N286": 1.84, "Al211–N287": 1.82, "O212–Al228": 2.0, "O217–Al276": 1.95, "Al255–N286": 1.93}, "broken_bonds_angstrom": {"O177–Al200": 2.84, "Al189–O233": 2.6, "O237–Al262": 2.31}, "largest_move_of_a_host_atom_angstrom": {"within 5 Å": 0.73, "beyond": 0.96}, "localised_orbitals": [{"eV": 0.0, "spin": "both", "filling": 1.0, "share_on_the_near_atoms": 0.78, "largest_shares": {"N287": 0.52, "N131": 0.1}}], "included_correction_for_periodic_images_eV": 0.0, "near_atoms_angstrom": {"Al211": [1.04, 0.5, 0.27], "N287": [1.1, -1.11, -0.57], "N286": [-0.4, 1.14, 1.21], "Ga146": [-0.63, -0.67, -2.3], "Al200": [-1.99, 1.43, 0.4], "O165": [1.91, 1.75, -0.56], "Al255": [-0.82, -0.14, 2.59], "Al189": [1.78, -1.73, 1.15], "O157": [-2.68, 0.16, -0.64], "O246": [0.27, -1.52, 2.3], "O267": [2.33, 0.17, 1.54], "N132": [-0.35, 1.23, -2.78], "O177": [-2.34, -0.94, 1.92], "Al214": [-3.02, -1.28, 0.38], "Al204": [0.62, 2.2, 2.41], "Ga149": [2.19, -1.37, -2.18], "O162": [-2.06, 2.87, -0.63], "N131": [0.54, -1.96, -3.07], "O185": [0.72, 0.84, 3.55], "N128": [-2.43, -1.14, -2.99], "Al262": [2.33, 0.12, 3.37], "O278": [-3.17, 2.12, 1.51], "O261": [1.6, -3.44, 1.64], "O234": [3.55, -2.14, 1.0], "O175": [-1.95, 0.71, 3.84], "O233": [2.65, -1.6, 3.6], "Al209": [4.02, -2.55, 2.81], "Al203": [1.8, -2.04, 5.23]}}, {"charge": "−1", "net_spin_moment_mu_B": 1, "atoms": [{"atom": "N286", "bonds_angstrom": {"Al211": 1.851, "Al204": 1.857, "Al200": 1.876, "Al255": 1.899}, "bond_angles_degrees": [91.7, 93.0, 98.2, 105.1, 119.3, 139.3], "iao_charge": -1.14}, {"atom": "N287", "bonds_angstrom": {"Al211": 1.815, "Al189": 1.864, "Ga149": 1.868}, "bond_angles_degrees": [86.7, 117.0, 140.8], "iao_charge": -1.03}, {"atom": "Al211", "bonds_angstrom": {"O165": 1.748, "N287": 1.815, "N286": 1.851, "O267": 1.937}, "bond_angles_degrees": [91.1, 92.5, 101.0, 107.2, 113.2, 137.2], "iao_charge": 1.12, "iao_charge_in_the_clean_stack": 1.29}, {"atom": "Ga146", "bonds_angstrom": {"N131": 1.971, "N128": 2.015, "N132": 2.033}, "bond_angles_degrees": [102.8, 106.6, 110.5], "iao_charge": 0.6, "iao_charge_in_the_clean_stack": 0.94}, {"atom": "Al200", "bonds_angstrom": {"O278": 1.82, "O157": 1.872, "N286": 1.876, "O162": 1.877, "O177": 1.997}, "iao_charge": 1.23, "iao_charge_in_the_clean_stack": 1.29}], "distances_across_the_defect_angstrom": {"Al211–Ga146": 3.19, "Al211–Al200": 3.22, "Ga146–Al200": 3.38}, "new_bonds_angstrom": {"Ga149–N287": 1.87, "Al189–N287": 1.86, "Al200–N286": 1.88, "Al204–N286": 1.86, "Al211–N286": 1.85, "Al211–N287": 1.82, "Al255–N286": 1.9}, "largest_move_of_a_host_atom_angstrom": {"within 5 Å": 0.23, "beyond": 0.08}, "hirshfeld_spins": {"Ga146": 0.39, "N287": 0.1, "N132": 0.09}, "hyperfine_couplings_MHz": [{"atom": "Ga146", "isotope": "Ga-69", "isotropic": 2751.2, "principal_values": [2663.0, 2667.1, 2923.6]}, {"atom": "N132", "isotope": "N-14", "isotropic": 45.3, "principal_values": [41.0, 41.1, 53.7]}, {"atom": "N287", "isotope": "N-14", "isotropic": 22.6, "principal_values": [17.1, 17.3, 33.3]}, {"atom": "N128", "isotope": "N-14", "isotropic": 18.9, "principal_values": [16.4, 16.5, 23.7]}], "localised_orbitals": [{"eV": 0.16, "spin": "down", "filling": 1.0, "share_on_the_near_atoms": 0.54, "largest_shares": {"N287": 0.29, "O165": 0.06, "N134": 0.06}}, {"eV": 1.08, "spin": "up", "filling": 1.0, "share_on_the_near_atoms": 0.88, "largest_shares": {"N287": 0.62}}, {"eV": 1.35, "spin": "down", "filling": 1.0, "share_on_the_near_atoms": 0.91, "largest_shares": {"N287": 0.66}}, {"eV": 2.69, "spin": "up", "filling": 1.0, "share_on_the_near_atoms": 0.82, "largest_shares": {"Ga146": 0.37, "N287": 0.14, "N132": 0.09}}, {"eV": 4.37, "spin": "down", "filling": 0.0, "share_on_the_near_atoms": 0.51, "largest_shares": {"Ga146": 0.23, "N132": 0.06, "N287": 0.06}}], "included_correction_for_periodic_images_eV": 0.11}, {"charge": "−2", "net_spin_moment_mu_B": 0, "atoms": [{"atom": "N286", "bonds_angstrom": {"Al204": 1.835, "Al255": 1.867, "Al211": 1.869, "Al200": 1.876}, "bond_angles_degrees": [92.8, 95.3, 100.8, 107.0, 112.0, 142.1], "iao_charge": -1.14}, {"atom": "N287", "bonds_angstrom": {"Al189": 1.813, "Al211": 1.84, "Ga149": 1.855}, "bond_angles_degrees": [96.9, 108.7, 146.2], "iao_charge": -1.06}, {"atom": "Al211", "bonds_angstrom": {"O165": 1.8, "N287": 1.84, "N286": 1.869, "Ga146": 2.561}, "bond_angles_degrees": [87.6, 99.5, 104.4, 109.2, 111.9, 142.0], "iao_charge": 0.96, "iao_charge_in_the_clean_stack": 1.29}, {"atom": "Ga146", "bonds_angstrom": {"N128": 2.037, "N131": 2.049, "N132": 2.094, "Al211": 2.561}, "bond_angles_degrees": [88.8, 98.6, 99.5, 104.6, 106.7, 153.2], "iao_charge": 0.44, "iao_charge_in_the_clean_stack": 0.94}, {"atom": "Al200", "bonds_angstrom": {"O278": 1.833, "N286": 1.876, "O157": 1.88, "O162": 1.884, "O177": 2.037}, "iao_charge": 1.21, "iao_charge_in_the_clean_stack": 1.29}, {"atom": "O267", "bonds_angstrom": {"Al262": 1.807, "Al275": 1.932, "Al189": 1.955}, "bond_angles_degrees": [95.1, 129.7, 135.1], "iao_charge": -0.89, "iao_charge_in_the_clean_stack": -0.86}], "distances_across_the_defect_angstrom": {"Al211–Ga146": 2.56, "Al211–Al200": 2.89, "Ga146–Al200": 3.22}, "new_bonds_angstrom": {"Ga146–Al211": 2.56, "Ga149–N287": 1.86, "Al189–N287": 1.81, "Al200–N286": 1.88, "Al204–N286": 1.84, "Al211–N286": 1.87, "Al211–N287": 1.84, "Al255–N286": 1.87}, "broken_bonds_angstrom": {"Al211–O267": 2.7}, "largest_move_of_a_host_atom_angstrom": {"within 5 Å": 0.39, "beyond": 0.13}, "localised_orbitals": [{"eV": 0.21, "spin": "both", "filling": 1.0, "share_on_the_near_atoms": 0.62, "largest_shares": {"N286": 0.27, "O185": 0.07, "O165": 0.06, "H159": 0.04}}, {"eV": 0.47, "spin": "both", "filling": 1.0, "share_on_the_near_atoms": 0.51, "largest_shares": {"N287": 0.18, "O165": 0.09, "N131": 0.07, "N134": 0.06}}, {"eV": 1.74, "spin": "both", "filling": 1.0, "share_on_the_near_atoms": 0.88, "largest_shares": {"N287": 0.57}}, {"eV": 2.66, "spin": "both", "filling": 1.0, "share_on_the_near_atoms": 0.87, "largest_shares": {"Ga146": 0.25, "N287": 0.23, "Al211": 0.1, "N132": 0.09}}], "included_correction_for_periodic_images_eV": 0.44}], "higher_forms_with_the_passivant": {"charge +2": {"r²SCAN": [{"eV_higher": 0.46, "net_spin_moment_mu_B": 0, "new_bonds_angstrom": {"Ga149–N287": 1.93, "Al174–O177": 2.23, "Al189–N287": 2.03, "Al200–N286": 1.81, "Al204–N286": 1.93, "Al211–N286": 1.83, "Al211–N287": 1.87, "O212–Al228": 1.99, "O217–Al276": 1.97, "Al255–N286": 1.94}, "broken_bonds_angstrom": {"O177–Al200": 2.91}}, {"eV_higher": 0.53, "net_spin_moment_mu_B": 0, "new_bonds_angstrom": {"Ga149–N287": 1.93, "Al189–N287": 2.01, "Al200–N286": 1.85, "Al204–N286": 1.88, "Al211–N286": 1.81, "Al211–N287": 1.87, "O217–Al276": 2.05, "Al255–N286": 1.94}}]}, "charge +1": {"HSE06": [{"eV_higher": 0.05, "net_spin_moment_mu_B": 1, "new_bonds_angstrom": {"Ga146–O157": 2.07, "Ga149–N287": 1.96, "Al174–O177": 2.08, "Al189–N287": 2.02, "Al200–N286": 1.79, "Al204–N286": 1.89, "Al211–N286": 1.82, "Al211–N287": 1.87, "O212–Al228": 1.99, "O217–Al276": 1.91, "Al255–N286": 1.92}, "broken_bonds_angstrom": {"Ga142–O157": 2.72, "O177–Al200": 2.96}}], "r²SCAN": [{"eV_higher": 0.05, "net_spin_moment_mu_B": 1, "new_bonds_angstrom": {"Ga146–O157": 2.09, "Ga149–N287": 1.95, "Al174–O177": 2.09, "Al189–N287": 2.01, "Al200–N286": 1.79, "Al204–N286": 1.89, "Al211–N286": 1.83, "Al211–N287": 1.87, "O212–Al228": 2.0, "O217–Al276": 1.91, "Al255–N286": 1.93}, "broken_bonds_angstrom": {"Ga142–O157": 2.64, "O177–Al200": 2.97}}, {"eV_higher": 0.55, "net_spin_moment_mu_B": 1, "new_bonds_angstrom": {"Ga146–N287": 2.1, "Ga149–N287": 2.06, "Al174–O177": 2.21, "Al200–N286": 1.81, "Al204–N286": 1.9, "Al211–N286": 1.82, "Al211–N287": 1.84, "O212–Al228": 2.0, "O217–Al276": 1.97, "Al255–N286": 1.92}, "broken_bonds_angstrom": {"O177–Al200": 2.91, "O267–Al275": 2.44}}, {"eV_higher": 0.74, "net_spin_moment_mu_B": 1, "new_bonds_angstrom": {"Ga146–N287": 2.12, "Ga149–N287": 2.07, "Al200–N286": 1.87, "Al204–N286": 1.87, "Al211–N286": 1.8, "Al211–N287": 1.85, "Al255–N286": 1.91}}]}, "charge 0": {"r²SCAN": [{"eV_higher": 0.04, "net_spin_moment_mu_B": 0, "new_bonds_angstrom": {"Ga149–N287": 1.99, "Al189–N287": 1.96, "Al200–N286": 1.85, "Al204–N286": 1.86, "Al211–N286": 1.82, "Al211–N287": 1.83, "O217–Al276": 1.98, "Al255–N286": 1.93}, "broken_bonds_angstrom": {"Al189–O233": 2.65, "O237–Al262": 2.37}}, {"eV_higher": 0.18, "net_spin_moment_mu_B": 0, "new_bonds_angstrom": {"Ga149–N287": 1.9, "Al189–N287": 1.92, "Al200–N286": 1.86, "Al204–N286": 1.87, "Al211–N286": 1.84, "Al211–N287": 1.82, "Al255–N286": 1.92}}]}, "charge −1": {"r²SCAN": [{"eV_higher": 0.07, "net_spin_moment_mu_B": 1, "new_bonds_angstrom": {"Ga149–N287": 1.87, "Al189–N287": 1.87, "Al200–N286": 1.83, "Al204–N286": 1.9, "Al211–N286": 1.87, "Al211–N287": 1.82, "O212–Al228": 2.04, "Al255–N286": 1.91}, "broken_bonds_angstrom": {"O177–Al200": 2.7}}, {"eV_higher": 1.02, "net_spin_moment_mu_B": 1, "new_bonds_angstrom": {"Ga149–N287": 1.96, "Al189–N287": 1.99, "Al199–N287": 2.02, "Al200–N286": 1.87, "Al204–N286": 1.88, "Al211–N286": 1.86, "Al211–N287": 1.92, "Al255–N286": 1.9}, "broken_bonds_angstrom": {"Al199–O272": 2.8}}]}, "charge −2": {"r²SCAN": [{"eV_higher": 0.05, "net_spin_moment_mu_B": 0, "new_bonds_angstrom": {"Ga146–Al211": 2.54, "Ga149–N287": 1.89, "Al189–N287": 1.82, "Al200–N286": 1.89, "Al204–N286": 1.85, "Al211–N286": 1.85, "Al211–N287": 1.83, "Al255–N286": 1.86, "O267–Al276": 1.95}, "broken_bonds_angstrom": {"Al189–O267": 2.62, "O197–Al275": 2.42, "Al211–O267": 3.28}}, {"eV_higher": 0.66, "net_spin_moment_mu_B": 0, "new_bonds_angstrom": {"Ga146–Al211": 2.53, "Ga149–N287": 1.96, "Al189–N287": 1.94, "Al199–N287": 1.97, "Al200–N286": 1.87, "Al204–N286": 1.85, "Al211–N286": 1.88, "Al211–N287": 1.95, "Al255–N286": 1.87}, "broken_bonds_angstrom": {"Al199–O272": 2.86, "Al211–O267": 2.74}}]}}, "run_times": ["r²SCAN relaxation in our DFT code, 18 runs (284 to 285 atoms): 55 to 295 s each on 16 vCPUs (AMD EPYC, Intel Xeon).", "search of the defect's forms with the learned potential PET-MAD, 4 runs (284 atoms): 166 to 458 s each on 16 vCPUs (AMD EPYC, Intel Xeon).", "r²SCAN single point with a search for lower states in our DFT code, 4 runs (284 to 285 atoms): 111 to 298 s each on 16 vCPUs (AMD EPYC, Intel Xeon).", "r²SCAN rough single points on the proposed forms in our DFT code, 9 runs (284 atoms): 82 to 160 s each on 16 vCPUs (AMD EPYC, AMD EPYC 9755, Intel Xeon, Intel Xeon 6975P-C).", "relaxations with a learned potential, and not DFT, 20 runs (284 atoms): 7 to 25 s each on one shared H100.", "HSE06 relaxation in our DFT code (285 atoms): 322 s on 16 vCPUs (AMD EPYC).", "HSE06 single point with a search for lower states in our DFT code, 4 runs (284 to 285 atoms): 33 to 48 s each on one H200.", "HSE06 relaxation in our DFT code, 3 runs (284 atoms): 13 to 21 s each on one H200.", "HISS single point with a search for lower states in our DFT code, 4 runs (284 to 285 atoms): 49 to 76 s each on one H200.", "TASK single point with a search for lower states in our DFT code, 4 runs (284 to 285 atoms): 140 to 397 s each on 16 vCPUs (AMD EPYC, Intel Xeon).", "r²SCAN relaxation in our DFT code, 63 runs (284 to 285 atoms): 11 to 50 s each on one H100.", "r²SCAN single point with a search for lower states in our DFT code, 7 runs (284 atoms): 12 to 30 s each on one H100.", "HSE06 relaxation in our DFT code, 11 runs (284 atoms): 15 to 35 s each on one H100.", "HSE06 single point with a search for lower states in our DFT code, 7 runs (284 atoms): 36 to 78 s each on one H100.", "HISS single point with a search for lower states in our DFT code, 7 runs (284 atoms): 51 to 170 s each on one H100.", "TASK single point with a search for lower states in our DFT code, 7 runs (284 atoms): 13 to 23 s each on one H100."]}